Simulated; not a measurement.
{"formula": "Ho2CdS4", "space_group": "Fd-3m", "property": "refractive index and optical absorption", "method": {"name": "r²SCAN+rVV10 by independent particles, moved to HSE06's gap, without excitons, local fields, phonons or spin–orbit coupling", "program": "our DFT code"}, "notes": ["The 4f electrons of Ho are held in the core, so every transition from or to them is missing, and the real crystal can absorb light below these onsets.", "The onsets share the error of HSE06's gap. In our tests on six semiconductors with 4f electrons in the core, HSE06's gap was narrower than the measured one, mostly an edge of absorption, by 0.35 eV on average and by up to 0.6.", "The remaining notes are on the crystal's structure and ground state.", "Ho is calculated as trivalent, with its 4f electrons held in the core, so their moment and levels are left out. Its PAW file is pslibrary's, regenerated with an added f projector that was set by agreement with VASP.", "The gap in r²SCAN+rVV10 is typically 20 to 30% too narrow, by our tests."], "caution": "Some of these results are doubtful; see the notes after them.", "values": {"refractive_index_at_long_wavelengths": 2.35, "electronic_permittivity": 5.52, "refractive_index_at_589_nm": 2.52, "abbe_number": null, "onset_of_direct_absorption_at_1_per_μm_eV": 3.19, "onset_above_band_gap_eV": 1.13, "onset_of_direct_absorption_at_10_per_μm_eV": 3.83, "direct_absorption_at_589_nm_per_μm": 0.48, "efficiency_of_an_ideal_solar_cell_0.5_μm_thick_by_direct_absorption_percent": 12.6}, "structure": {"origin_choice": 2, "cell": {"a": 11.147}, "sites": [["Ho", "16c", 0, 0, 0], ["Cd", "8b", 0.375, 0.375, 0.375], ["S", "32e", 0.243, 0.243, 0.243]], "relaxed_in": "r²SCAN+rVV10", "starting_structure": "a calculated one from the Materials Project"}, "ground_state": {"method": "r²SCAN+rVV10", "program": "our DFT code", "energy_above_hull_meV_per_atom": 4, "magnetic_order_without_4f_moments": "none"}, "notes_on_the_results": {"notes": ["Every transition is moved up by 0.55 eV, which makes the least direct gap 2.05 eV, as in HSE06. That is also its band gap.", "The transition across r²SCAN+rVV10's least direct gap, at Γ, is allowed: its Kane energy 2|p|²/m is 1.15 eV, as a mean over polarisations. That is summed over the 3 transitions within about 0.03 eV of the lowest.", "Direct absorption that is under 1 per μm, but can still matter in a thick piece, begins at the least direct gap of 2.05 eV.", "Up to 9 eV, the mean ε₂, smoothed, has peaks of 9.5 at 4.7 eV and 9.6 at 7.9 eV.", "Light of 589 nm lies above the direct gap, so the index there is the real part of a complex one, which we haven't tested and which can change fast with the wavelength. The index rises by 0.0895 from 656 to 486 nm, for an Abbe number of 16.9, which doesn't count, since the crystal absorbs at or near those wavelengths.", "Sunlight (AM1.5G) offers 13.4 mA/cm² above the band gap of 2.05 eV, of which a film 500 nm thick on a mirror, with no reflection at its front, absorbs 7.9. With only the radiative loss of a perfect absorber with that gap, a film's efficiency would be 12.6%."], "on_the_method": {"known_error": "We have no test with 4f electrons held in the core, and in our tests on 54 other crystals with direct gaps over 1.2 eV, it missed the refractive index measured below the gap by 3% on average."}}, "run_times": {"this_property": ["Our DFT code, HSE06 single point with band energies (14 atoms, 3×3×3 k-mesh, bands at 1 k-point): 38 s on 16 vCPUs (AMD EPYC).", "Our DFT code, r²SCAN+rVV10 single point with independent-particle optics, 2 runs (14 atoms, 4×4×4 k-mesh): 22 s (1 k-point for the optics, 45 empty bands) and 4.2 min (84 empty bands) on 4 vCPUs (AMD EPYC).", "Together these used 28 vCPU-minutes."]}}